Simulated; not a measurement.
{"formula": "Ti6AgIn5", "space_group": "Cmmm", "property": "plasma frequency and Fermi velocity", "method": {"name": "r²SCAN", "program": "The DFT code and BoltzTraP2 26.3.1", "known_error": "In our tests on 28 metals, its plasma frequencies missed the measured ones by 13% in the median and were mostly too high, most of all in the magnets Fe and FeSn, at 1.7 and 2.6 times the measured."}, "notes": ["BoltzTraP2 interpolated the bands from 1122 irreducible k-points. The sums over the Fermi surface are at 300 K, without spin–orbit coupling. The plasma frequency is Drude's, unscreened. All electrons are taken to have one mean free path λ, which isn't calculated. Correlations that make electrons heavier are left out.", "These are the figures of the magnetic order that is given, and can change much with that order.", "The remaining notes are on the crystal's structure and ground state.", "r²SCAN can give a metal moments that are too large, or that the real one lacks, and can choose the wrong order."], "structure": {"cell": {"a": 4.185, "b": 12.563, "c": 8.664}, "sites": [["Ti", "4k", 0, 0, 0.2484], ["Ti", "8n", 0, 0.3343, 0.246], ["Ag", "2b", 0.5, 0, 0], ["In", "2c", 0.5, 0, 0.5], ["In", "4i", 0, 0.1603, 0], ["In", "4j", 0, 0.1669, 0.5]], "relaxed_in": "r²SCAN", "starting_structure": "a calculated one from the Alexandria database"}, "values": {"plasma_frequency_eV": 2.73, "rms_fermi_velocity_1e5_m_per_s": 4.52, "resistivity_times_mean_free_path_1e-16_ohm_m2": 30.7, "lowest_plasma_frequency_eV": 1.65, "highest_plasma_frequency_eV": 3.23, "resistivity_times_mean_free_path_along_best_axis_1e-16_ohm_m2": 21.9, "resistivity_times_mean_free_path_along_worst_axis_1e-16_ohm_m2": 81.7}, "ground_state": {"method": "r²SCAN", "program": "dft", "energy_above_hull_meV_per_atom": 0, "magnetic_order": "antiferromagnetic"}, "notes_on_the_results": {"notes": ["The plasma frequency is 3.23 eV along a, 3.03 along b and 1.65 along c, with a root mean square of 2.73. On their own k-mesh, these sums have 0.26 states per eV and atom at the Fermi level.", "The resistivity times λ is 21.9 × 10⁻¹⁶ Ω m² along a, 25.3 along b and 81.7 along c, with a harmonic mean of 30.7."]}, "run_times": {"this_property": ["r²SCAN single point with band energies, 8 runs (12 atoms, 400 k-points, spin-polarised): from 45 s (bands at 68 k-points) to 2.0 min (bands at 320 k-points) on 16 vCPUs (AMD EPYC), summing to 12 min.", "BoltzTraP2, band interpolation and Boltzmann transport, 4 runs (12 atoms, 16 bands): from 5 s (68 irreducible k-points) to 15 s (1,122 irreducible k-points) on 4 vCPUs (AMD EPYC), summing to 34 s.", "Together these used 3.2 vCPU-hours."]}}